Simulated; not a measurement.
{"formula": "Co3B7O13Br", "space_group": "F222", "property": "orbital make-up of the electronic states", "method": {"name": "r²SCAN+U (U = 2.3 eV on Co), with Löwdin's projections of the states", "program": "our DFT code", "known_error": "In our tests on eleven compounds of Cr to Ni, VASP's U, which acts on other orbitals than our DFT code's, gave the d states 1 to 9 points more of the valence edge, in one made the lowest empty state another band's, and moved the d states' centre up by up to 0.4 eV and the anion's p down by up to 0.6 in the five where those were compared, while another choice of orbitals often changes a share by 10 to 60% of itself."}, "notes": ["Our DFT code projects the states on free atoms' orbitals, made orthogonal by Löwdin's method, and our own script averages over energy, so counts and shares are approximate.", "A shell's centre is the mean energy of the middle 80% of its filled states, over all its element's atoms, and its marks are the means around their 10% and 90% points. Its count includes its share of the bonds, so a formally empty shell has one too.", "What a shell has below the lowest energy that is counted, as in the 2s bands of N, O and F, is left out, so its count can be short.", "Energies are from the valence-band top, and states are counted down to −12 eV. A shell may have gaps between its marks, so its centre is a mean and needn't be a level. Weight in a distant band can pull a mark far out, and the centre too.", "The U lowers the filled states of the shell that it acts on and raises the empty ones, so these figures depend on its size.", "The shares of the highest filled and the lowest empty state are means over any states that are degenerate with them. Those within 0.3 eV can differ, since a flatter band nearby can outweigh that state.", "The rest of the states lies in shells that aren't named, such as most elements' outer s, or in no orbital, as between the atoms. Most metals' empty p shells aren't projected on, so their neighbours' counts and shares take in part of that weight.", "These states are calculated without spin–orbit coupling, which would split Br 4p.", "The remaining notes are on the crystal's structure and ground state.", "In our tests on oxides, the gap in r²SCAN with a U missed measured ones by 0.5 eV on average, and was about as often too wide as too narrow.", "r²SCAN+U can choose the wrong magnetic order, or give one to a crystal that really has none.", "With a U, an order of the d orbitals can distort a crystal far more than it really does."], "caution": "The crystal's structure or ground state is in some doubt; see the notes after the results.", "values": {"filled_shells": {"Co 3d": {"electrons_per_atom": 7.2, "centre_eV": -2.48, "lower_mark_eV": -4.9, "upper_mark_eV": -0.3}, "B 2p": {"electrons_per_atom": 1.1, "centre_eV": -6.05, "lower_mark_eV": -8.1, "upper_mark_eV": -2.8}, "O 2p": {"electrons_per_atom": 5.0, "centre_eV": -3.88, "lower_mark_eV": -8.0, "upper_mark_eV": -0.8}, "Br 4p": {"electrons_per_atom": 5.6, "centre_eV": -1.31, "lower_mark_eV": -3.2, "upper_mark_eV": -0.2}}, "shares_within_0.3_eV_of_the_valence_band_top_percent": {"Co 3d": 49, "O 2p": 34, "Br 4p": 15, "B 2p": 1, "the rest": 2}, "shares_within_0.3_eV_of_the_conduction_band_bottom_percent": {"Co 3d": 92, "O 2p": 2, "Br 4p": 2, "the rest": 4}, "shares_of_the_highest_filled_state_percent": {"Co 3d": 48, "O 2p": 26, "Br 4p": 25, "the rest": 1}, "shares_of_the_lowest_empty_state_percent": {"Co 3d": 91, "Br 4p": 2, "O 2p": 1, "B 2p": 1, "the rest": 6}}, "structure": {"cell": {"a": 12.067, "b": 12.085, "c": 12.095}, "sites": [["Co", "8e", 0.2411, 0, 0], ["Co", "8f", 0, 0.2646, 0], ["Co", "8g", 0, 0, 0.242], ["B", "8h", 0.25, 0.25, 0.0002], ["B", "8i", 0.25, 0.5004, 0.25], ["B", "8j", 0.0003, 0.25, 0.25], ["B", "16k", 0.17, 0.1693, 0.33], ["B", "16k", 0.1695, 0.1704, 0.8304], ["O", "4c", 0.25, 0.25, 0.25], ["O", "4d", 0.25, 0.25, 0.75], ["O", "16k", 0.0697, 0.1532, 0.7694], ["O", "16k", 0.0702, 0.2304, 0.3469], ["O", "16k", 0.1528, 0.0695, 0.269], ["O", "16k", 0.1525, 0.2311, 0.9304], ["O", "16k", 0.2304, 0.0702, 0.847], ["O", "16k", 0.2309, 0.1525, 0.4301], ["Br", "4a", 0, 0, 0], ["Br", "4b", 0, 0, 0.5]], "relaxed_in": "r²SCAN+U (U = 2.3 eV on Co)", "starting_structure": "a calculated one from the Materials Cloud three-dimensional crystals database, as copied in the data set Massive Atomic Diversity"}, "ground_state": {"method": "r²SCAN+U", "program": "our DFT code", "energy_above_hull_meV_per_atom": 9, "magnetic_order": "antiferromagnetic"}, "notes_on_the_results": {"notes": ["The remaining notes are on the crystal's structure and ground state.", "The crystal's relaxation began in space group F-43c with 48 atoms in the primitive cell, and didn't keep that symmetry.", "The crystal lies 9 meV per atom above another structure of this formula, in space group Pca2_1.", "The electrons with a U may settle in several states, and this is the lowest that a search found in this cell."]}, "run_times": {"this_property": ["Our DFT code, r²SCAN+U single point with density of states (48 atoms, 4×4×4 k-mesh, 9×9×9 k-mesh for the density of states, spin-polarised): 19 min on 16 vCPUs (AMD EPYC)."]}}